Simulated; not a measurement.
{"formula": "ScNiSb", "space_group": "F-43m", "property": "elastic stiffness", "method": {"name": "r²SCAN, from the stresses under strains of about 1% with the atoms relaxed, at 0 K", "program": "dft", "known_error": "In our tests of r²SCAN on semiconductors and insulators without moments, the bulk modulus was typically 6% from the measured one (167 crystals), and the shear modulus 4%, mostly too high (57)."}, "notes": ["The constants are the independent ones, in Voigt's notation.", "The first three moduli are a polycrystal's, as Hill's means of Reuss's and Voigt's bounds, and they give the sound speeds and the Debye temperature. The hydrostatic bulk modulus is a single crystal's, in the limit of zero pressure. The minimum conductivity is Cahill's estimate of what vibrations alone would carry in the same solid fully disordered, at high temperature, and isn't the crystal's.", "An elastically stable crystal can still have unstable vibrations.", "The values leave out spin–orbit coupling."], "caution": "The crystal's structure or ground state is in some doubt; see the notes after the results.", "structure": {"cell": {"a": 6.077}, "sites": [["Sc", "4a", 0, 0, 0], ["Ni", "4c", 0.25, 0.25, 0.25], ["Sb", "4b", 0.5, 0.5, 0.5]], "relaxed_in": "r²SCAN", "starting_structure": "a calculated one from the Materials Project"}, "values": {"bulk_modulus_GPa": 113, "shear_modulus_GPa": 74.3, "young_modulus_GPa": 183, "poisson_ratio": 0.23, "elastically_stable": true, "elastic_constants_GPa": {"C11": 218, "C12": 60.4, "C44": 71.4}, "density_g_per_cm3": 6.67, "hydrostatic_bulk_modulus_GPa": 113, "bulk_modulus_bounds_GPa": [113, 113], "shear_modulus_bounds_GPa": [74.2, 74.3], "universal_anisotropy_index": 0.01, "bulk_over_shear_modulus": 1.52, "young_moduli_along_x_y_z_GPa": [192, 192, 192], "linear_compressibilities_along_x_y_z_per_TPa": [2.95, 2.95, 2.95], "longitudinal_sound_speed_km_per_s": 5.64, "transverse_sound_speed_km_per_s": 3.34, "mean_sound_speed_km_per_s": 3.7, "debye_temperature_K": 414, "minimum_lattice_thermal_conductivity_W_per_m_K": 0.97}, "ground_state": {"method": "r²SCAN", "program": "dft", "energy_above_hull_meV_per_atom": 0, "magnetic_order": "none"}, "notes_on_the_results": {"notes": ["The remaining notes are on the crystal's structure and ground state.", "Without spin–orbit coupling, a narrow gap in r²SCAN of a compound of Sb, Te, Hg or Tl can be too wide as well as too narrow."]}, "run_times": {"this_property": ["r²SCAN relaxation in a fixed cell for the elastic constants, 2 runs (3 atoms, 17×17×17 k-mesh): 47 s (4 steps) and 51 s (5 steps) on 16 vCPUs (AMD EPYC)."]}}